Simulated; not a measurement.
{"formula": "AlSnSbO6", "space_group": "P-31c", "property": "point defect", "of": {"defect": "Al on Sn's site"}, "method": {"name": "HSE06 supercell at one k-point, with the atoms held where r²SCAN left them after a search in PBEsol, and corrected for its size", "program": "VASP 6.6.1, with our DFT code for the band gap and the permittivities, and pydefect 0.10.1 for the correction", "known_error": "This sort of defect wasn't checked systematically, but donors' levels deeper than 0.1 eV were 0.3 eV from measured ones on average, and anion vacancies' 0.5 eV; it binds localised holes less deeply than our study in r²SCAN, by up to 2 eV in the widest gaps."}, "notes": ["Charges from +1 to −1 were calculated, in a supercell of 72 atoms whose images lie 10.0 Å apart. There, at one mean-value k-point, away from Γ, VASP relaxed nine defect structures with PBEsol, and then, with r²SCAN, the best at each charge that the defect held. A relaxation stops, often at its first step in the second functional, once it is predicted to gain under 4 meV more in the first or 8 meV in the second, and that gain is counted. One that runs out of steps may have up to 50 meV left. The size correction (after Kumagai and Oba) uses a static permittivity of 10.7 to 12.3 by axis.", "VASP then ran HSE06 on three of the defect's structures and on the perfect cell, with the atoms held. Those are the states that were stable in r²SCAN or might become so, and the hybrid hasn't tested any other charge. The valence-band top is the perfect cell's highest level, moved by r²SCAN's step from its k-point to the true top, and the gap of 3.6 eV is HSE06's by our DFT code. These values leave out spin–orbit coupling, which hardly changes the ground state's gap.", "Only the nearest neighbours are listed, so longer bonds may be left out.", "The remaining notes are on the crystal's structure and ground state.", "The gap in r²SCAN is typically 20 to 30% too narrow, by our tests."], "caution": "Some of these results are doubtful; see the notes after them.", "values": {"host_band_gap_eV": 3.56, "stable_charges": [0, -1], "further_charges_may_be_stable": true, "transition_levels": [{"charges": "0/-1", "above_valence_band_eV": 0.99, "below_conduction_band_eV": 2.58}]}, "structure": {"cell": {"a": 4.997, "c": 8.867}, "sites": [["Al", "2c", "1/3", "2/3", 0.25], ["Sn", "2b", 0, 0, 0], ["Sb", "2d", "2/3", "1/3", 0.25], ["O", "12i", 0.0113, 0.3521, 0.1323]], "relaxed_in": "r²SCAN", "starting_structure": "a calculated one from the Alexandria database"}, "ground_state": {"method": "r²SCAN", "program": "our DFT code", "energy_above_hull_meV_per_atom": 42, "magnetic_order": "none"}, "notes_on_the_results": {"notes": ["As the Fermi level rises through the gap, the defect's charge goes from 0 to −1. (0/−1) lies 0.99 eV above the valence-band top and 2.58 eV below the conduction-band bottom. No positive state was found to be stable in the gap (but no starting structure put a second hole into the first one's distortion).", "Counting from the valence-band top, the study from r²SCAN's energies, in the same gap, has (0/−1) at 1.41 eV. That study's energy at a charge of 0 isn't plain r²SCAN's, whose self-interaction tends to spread a carrier. The trapped hole's energy is taken from its orbital, as calculated in the same structure without that carrier.", "At a charge of −1, it has 6 O at 2.01 Å, where Sn had 6 O at 2.09 Å. At a charge of 0, with one unpaired electron and 73% of the atoms' spin on one O, it has 6 O at 1.90 to 2.19 Å, where Sn had 6 O at 2.09 Å.", "With self-interaction taken out, the study in r²SCAN traps a hole 1.41 eV from the valence-band top, at a charge of 0. Methods can differ by half an eV or more on such a carrier, even on one structure.", "HSE06 often makes so wide a gap too narrow, by a few tenths of an eV or, in the widest, by over 2 eV, so levels may lie further from one edge or both than is given, and one just inside the true gap may be missed."]}, "run_times": {"this_property": ["Our DFT code, r²SCAN single point (18 atoms, 75 k-points): 11 s on 4 vCPUs (Intel Xeon).", "Our DFT code, HSE06 single point with band energies (18 atoms, 75 k-points, bands at 1 k-point): 76 s on 16 vCPUs (Intel Xeon).", "Our DFT code, r²SCAN single point with band energies (18 atoms, 144 k-points, bands at 4 k-points): 13 s on 4 vCPUs (Intel Xeon).", "Our DFT code, r²SCAN DFPT Γ-point phonons, permittivity and Born charges with their ground state (18 atoms, 75 k-points, further k-points of its own for the field's response): 55 s on 16 vCPUs (Intel Xeon).", "pydefect, finite-size charge corrections, 14 runs: 1 to 3 s each on 4 vCPUs, summing to 28 s.", "Its runs, timed or not, include those on the perfect crystal, and the semilocal search for the defect's structures."]}}